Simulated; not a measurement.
{"formula": "CaLa2In3Te6", "space_group": "C2/m", "property": "orbital make-up of the electronic states", "method": {"name": "r²SCAN+rVV10, with Löwdin's projections of the states", "program": "our DFT code", "known_error": "In our tests on 61 crystals, our DFT code and VASP agreed within 0.05 eV on a centre and 1 point on a share nine times in ten, but another choice of orbitals often changes a share by 10 to 60% of itself, and typically moves a centre by 0.1 eV, or by 0.3 for an early metal's d and 0.7 for a metal's p."}, "notes": ["Our DFT code projects the states on free atoms' orbitals, made orthogonal by Löwdin's method, and our own script averages over energy, so counts and shares are approximate.", "A shell's centre is the mean energy of the middle 80% of its filled states, over all its element's atoms, and its marks are the means around their 10% and 90% points. Its count includes its share of the bonds, so a formally empty shell has one too.", "Energies are from the Fermi level, and states are counted down to −12 eV, or −17 for La 5d, In 5s, In 5p, Te 5s and Te 5p. A shell may have gaps between its marks, so its centre is a mean and needn't be a level. Weight in a distant band can pull a mark far out, and the centre too.", "Densities of states are of both spins, and are converged to about 5%, except beside narrow peaks and in dips. Those at the Fermi level are averaged over about 0.1 eV, so beside a steep edge they take in its tail.", "The rest of the states lies in shells that aren't named, such as most elements' outer s, or in no orbital, as between the atoms. Most metals' empty p shells aren't projected on, so their neighbours' counts and shares take in part of that weight.", "The empty d shell of Ca is projected on for the shares, and not for the counts.", "The d shells of Ca and La are wide enough to take in part of the neighbours' states, so their weight in the filled states and at the Fermi level can be too high.", "The f shell of La is empty in the free atom, so its count is mixed in from other states, and its weight in the filled states and at the Fermi level depends much on the projection.", "These states are calculated without spin–orbit coupling, which would split In 5p and Te 5p."], "values": {"filled_shells": {"La 5d": {"electrons_per_atom": 1.9, "centre_eV": null, "lower_mark_eV": null, "upper_mark_eV": -0.4}, "La 4f": {"electrons_per_atom": 0.2, "centre_eV": -1.61, "lower_mark_eV": -4.3, "upper_mark_eV": -0.3}, "In 5s": {"electrons_per_atom": 1.8, "centre_eV": -3.34, "lower_mark_eV": -5.6, "upper_mark_eV": -0.2}, "In 5p": {"electrons_per_atom": 1.2, "centre_eV": null, "lower_mark_eV": null, "upper_mark_eV": -1.8}, "Te 5s": {"electrons_per_atom": 1.7, "centre_eV": -10.71, "lower_mark_eV": -11.1, "upper_mark_eV": -9.5}, "Te 5p": {"electrons_per_atom": 4.6, "centre_eV": -2.24, "lower_mark_eV": -4.1, "upper_mark_eV": -1.0}}, "states_at_the_fermi_level_per_eV_per_atom": 0.39, "mean_states_per_eV_per_atom_in_ranges_from_the_fermi_level": {"−1.5 to 0 eV": 0.51, "−0.3 to 0 eV": 0.55, "0 to 0.3 eV": 0.21, "0 to 1.5 eV": 0.092}, "shares_at_the_fermi_level_percent": {"Te 5p": 40, "In 5s": 36, "La 5d": 12, "Ca 3d": 4, "La 4f": 2, "Te 5s": 2, "In 5p": 1, "the rest": 3}, "states_at_the_fermi_level_per_eV_per_atom_of_its_element": {"Ca 3d": 0.18, "La 5d": 0.28, "La 4f": 0.054, "In 5s": 0.56, "In 5p": 0.022, "Te 5s": 0.017, "Te 5p": 0.32}}, "structure": {"cell": {"a": 20.354, "b": 4.523, "c": 9.379, "beta": 106.46}, "sites": [["Ca", "2a", 0, 0, 0], ["La", "4i", 0.3355, 0, 0.6725], ["In", "2c", 0, 0, 0.5], ["In", "4i", 0.3356, 0, 0.1662], ["Te", "4i", 0.164, 0, 0.0859], ["Te", "4i", 0.1689, 0, 0.5755], ["Te", "4i", 0.4978, 0, 0.756]], "relaxed_in": "r²SCAN+rVV10", "starting_structure": "a calculated one from the Alexandria database"}, "ground_state": {"method": "r²SCAN+rVV10", "program": "our DFT code", "energy_above_hull_meV_per_atom": 139, "magnetic_order": "none"}, "notes_on_the_results": {"notes": ["Part of La 5d lies far down, among the s bands, which pull its lower mark down to −9.0 eV, and can pull its centre too, which comes out at −2.71 eV, so neither is given as a value.", "Part of In 5p lies far down, among the s bands, which pull its lower mark down to −10.8 eV, and can pull its centre too, which comes out at −4.09 eV, so neither is given as a value.", "Within 1.5 eV of the Fermi level the density of states, per eV and atom and averaged over about 0.1 eV, is highest (1.12) at the lower end of that range. Unaveraged, it is under 0.002, as in a gap or a very light band, from about +0.98 to +1.18 eV."]}, "run_times": {"this_property": ["Our DFT code, r²SCAN+rVV10 single point with density of states, 2 runs (12 atoms, 256 k-points, 1,800-point k-mesh for the density of states): 3.8 to 4.2 min each on 16 vCPUs (Intel Xeon).", "Of these, the runs added for the analysis of the shells (methods run: r²SCAN+rVV10) used 67 vCPU-minutes.", "Of these, the runs added for the analysis of the Fermi level (methods run: r²SCAN+rVV10) used 60 vCPU-minutes.", "A calculation may also rest on runs that weren't added for it."]}}